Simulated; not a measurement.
{"formula": "Na2SrBiH", "space_group": "P4/mmm", "property": "effective masses", "method": {"name": "r²SCAN+rVV10 without spin–orbit coupling or phonons, as the bare bands' conductivity masses, averaged over each edge's carriers at 300 K", "program": "The DFT code and BoltzTraP2 26.3.1", "known_error": "Without spin–orbit coupling, masses in compounds of Tl, Pb, Bi, Po or At can be far off, and in our tests on two lead chalcogenides were about four times the measured ones or more."}, "notes": ["A carrier's mass is the harmonic mean over directions.", "The distance to the next band is the least at one k-point, among the states within 0.1 eV of the edge.", "Spin–orbit coupling on its heavy atoms can change the masses markedly.", "Spin–orbit coupling splits a degenerate valence top, and can make the holes' density-of-states mass lighter.", "The remaining notes are on the crystal's structure and ground state.", "Without spin–orbit coupling, the gap in r²SCAN+rVV10 of a compound of Pb, Bi or Po can be far wider than the real one, as it is in PbTe and Bi₂Te₃.", "With spin–orbit coupling a gap in r²SCAN+rVV10 is usually too narrow, so it needn't be nearer the real one than the gap without."], "values": {"electron_mass_mₑ": 0.42, "electron_masses_by_direction_mₑ": {"in the ab plane": 0.44, "along c": 0.38}, "electron_density_of_states_mass_mₑ": 0.73, "effective_density_of_conduction_states_at_300_K_per_cm3": 1.6e+19, "conduction_bottom_at": "A", "distance_to_the_next_conduction_band_eV": 0.0, "hole_mass_mₑ": 0.33, "hole_masses_by_direction_mₑ": {"in the ab plane": 0.23, "along c": 1.8}, "hole_density_of_states_mass_mₑ": 0.81, "effective_density_of_valence_states_at_300_K_per_cm3": 1.8e+19, "valence_top_at": "Z", "distance_to_the_next_valence_band_eV": 0.0}, "structure": {"cell": {"a": 4.847, "c": 5.194}, "sites": [["Na", "2e", 0, 0.5, 0.5], ["Sr", "1a", 0, 0, 0], ["Bi", "1c", 0.5, 0.5, 0], ["H", "1b", 0, 0, 0.5]], "relaxed_in": "r²SCAN+rVV10", "starting_structure": "a calculated one from the Alexandria database"}, "ground_state": {"method": "r²SCAN+rVV10", "program": "dft", "energy_above_hull_meV_per_atom": 24, "magnetic_order": "none"}, "notes_on_the_results": {"notes": ["Two bands meet at the conduction bottom, to within 5 meV.", "Two bands meet at the valence top, to within 5 meV."]}, "run_times": {"this_property": ["r²SCAN+rVV10 single point with band energies, 3 runs (5 atoms, 192 k-points): from 4 s (bands at 1 k-point) to 18 s (bands at 178 k-points) on 4 vCPUs, summing to 30 s.", "r²SCAN+rVV10 single point with band energies, 4 runs (5 atoms, 192 k-points): from 4 s (bands at 320 k-points) to 11 s (bands at 246 k-points) on 16 vCPUs (Intel Xeon), summing to 27 s.", "BoltzTraP2, band interpolation and Boltzmann transport (5 atoms, 4 bands, 684 irreducible k-points): 23 s on 4 vCPUs (Intel Xeon).", "Together these used 11 vCPU-minutes."]}}